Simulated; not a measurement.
{"property": "core-level binding energies and their shifts (XPS)", "surface": "α-cristobalite SiO₂(101) with 4.9 NH₂ per nm²", "species": "What this step leaves on the surface.", "step": "First ligand exchange, on α-cristobalite SiO₂(101) with 4.9 NH₂ per nm²: SiMe₃(NMe₂) binds at N–H and loses NMe₂ as HNMe₂", "equation": "N–H* + SiMe₃(NMe₂) → N–SiMe₃* + HNMe₂", "notation": "A star marks what is bound to the surface. Me is methyl and NMe₂ is dimethylamido.", "molecules": ["SiMe₃(NMe₂), (dimethylamino)trimethylsilane (DMATMS)", "HNMe₂, dimethylamine"], "structure_from": "r²SCAN+rVV10 in our DFT code relaxed it, after a search with a learned potential. In that functional the step's energy is -0.42 eV, where a negative one is downhill. That doesn't show that the step occurs, and the product may have lower forms.", "series": ["Core levels after a step on several surfaces: SiMe₃(NMe₂) binds at X–H and loses NMe₂ as HNMe₂, changing the surface", "Core levels after a step on α-cristobalite SiO₂(101) with 4.9 NH₂ per nm²: a precursor of Si binds at N–H and loses NMe₂ as HNMe₂, changing the rest of the precursor"], "slab": "The slab was cut from the bulk crystal, with two sheets of tetrahedra. Its lowest layers are held at the bulk's places, and their cut bonds are capped with H. Its top was annealed with the learned potential PET-MAD-S 1.6, and r²SCAN+rVV10 then chose among several forms. Here its cell has 56 O, 33 Si, 8 N, 32 H and 3 C in all, on 1.63 nm², which makes 0.61 of the added species per nm². Its top sheet keeps the crystal's tilts. In r²SCAN+rVV10 another pattern of tilts is lower, by 9 meV for each NH₂. The clean face is metastable, as a rearranged form of a slab of 120 atoms lies about 0.1 eV lower in r²SCAN+rVV10.", "definition": "A binding energy is the energy that takes one electron out of that atom's core shell, with the other electrons relaxed and the nuclei held, as in the main line of an X-ray photoelectron spectrum (XPS). It counts from the clean face's vacuum level, with the substrate's own lines held where they are on the clean face, as spectra are aligned in practice. A measured spectrum counts from the sample's Fermi level, and so lies several eV lower, so it's the distances between the lines here, the substrate's included, that compare with one. A shift is this line less the other, so that a positive one is a higher binding energy. Its initial-state part is the change in the depth of the shell's Kohn–Sham level without a hole, and its final-state part is the rest, which is negative where the hole is better screened. Satellites, multiplets and vibrations are left out.", "method": "Plane-wave PAW DFT in VASP 6.6.1, in r²SCAN, HSE06 and PBEsol, all on that one structure, with a cutoff of 450 eV, real-space projectors, Gaussian smearing of 0.05 eV, the Γ point, and the Coulomb kernel cut off across the vacuum. The PAW files are O, Si_GW, N_GW, H and C. Each energy is the difference of two self-consistent total energies, with and without the hole (ΔSCF). The hole is spherical and has no spin, and the rest of the core is frozen. The runs have no spin. The electron leaves the slab. Our own classical correction turns the thin slab, with a hole in every cell, into a thick solid with one hole. It treats the hole as a charge in a layered dielectric (after Komsa and Pasquarello, Phys. Rev. Lett. 110, 095505, 2013), whose permittivity is the slab's own answer to a field in r²SCAN. With a hole the bands' fillings are held, with few or no empty bands, so VASP's warnings of too few bands and of their order are expected. The energy is minimised until a step gains under 3 meV, or for at most 16 steps (twice, if those still gain over 30), in PBEsol from the ground state's orbitals, and then in each other functional from the last one's. That aims at the state which grows out of the ground state, though where the hole pulls an empty level down, electrons can drift into it. Charges are Bader's, from critic2, and count the hole's own. They're only a rough guide to a shift, since a hole makes its atom's basin swell, and the border between two atoms of one element moves easily. So a species' gain of Bader electrons overstates what the hole draws from the slab, most of all where its atom is bonded to the surface. A bond here is a distance within about 0.4 Å of the sum of two covalent radii. For H that is 0.3 Å, so a line's fragment may be named without an H that bridges to the surface.", "scale": "The calculation gives only differences, so each functional is made to match one measured line of each element, which no shift depends on: Si 2p3/2 at 107.1 eV in SiH4 gas (our estimate from the 107.3 eV that Ozaki et al., 2016 give for Si 2p, which we take for the doublet's centre); C 1s at 290.84 eV in CH4 gas (as given by Wang and Chong, 2025); N 1s at 405.52 eV in NH3 gas (as given by Jana and Herbert, 2023); O 1s at 539.9 eV in H2O gas (as given by Ozaki et al., 2016).", "known_errors": "Our lab check was on OH, water and small molecules on oxides, half of them on TiO₂. r²SCAN missed 14 measured shifts between two lines of one element in one sample by 0.30 eV on average, or 11% of their mean size (HSE06 by 0.31 eV and PBEsol by 0.29 eV), and by 1.1 at most, and had the right sign in 14 of the 14 of 0.2 eV or more. It missed 4 distances between lines of unlike elements by 0.34 eV on average, or 0.16% (HSE06 by 0.26 eV and PBEsol by 0.53 eV), and by 0.5 at most. That met our own marks. It had no case like this one, with such a species on this sort of substrate, so these values' errors may be larger. On the molecules by which we chose the PAW files, r²SCAN's shifts differed on average from those of all-electron PySCF, whose whole core relaxes, by 0.18 eV for Si (7%; 6 molecules; 0.11 eV in the final-state part alone), 0.05 eV for C (1%; 10 molecules; 0.03 eV in the final-state part alone), 0.04 eV for N (1%; 8 molecules; 0.02 eV in the final-state part alone) and 0.03 eV for O (2%; 8 molecules; 0.05 eV in the final-state part alone). In tests on a few insulators and semiconductors, a line moved by 0.03 eV on average and 0.16 at most with the holes twice as far apart, at the same coverage (21 holes, in PBEsol); by 0.03 eV on average and 0.10 at most with a thicker slab (9 holes, in PBEsol); by 0.01 eV on average and 0.08 at most with a finer k-mesh (15 holes, in PBEsol); by 0.03 eV on average and 0.13 at most with a cutoff of 600 eV and exact projectors (9 holes, in r²SCAN). Between our thin slabs of one compound, the distance of the substrate's own lines from each other varies by up to about 0.4 eV (0.7 in SrTiO₃). No shift of a surface species from a free molecule was checked against measurements, and such a one also has the error of the face's vacuum level. The lines are for this coverage, and include the field of the species in the other cells. In three PBEsol tests outside metals, a quarter of the coverage moved a line by 0.14 to 0.37 eV, or 14 to 27% of the species' change to the vacuum level. A line also depends on its structure: bonds 0.02 Å shorter moved one molecule's Hf 4f by 0.22 eV.", "substrate": {"about": "Its own lines are of a hole on one atom near the clean slab's middle, which is only 4 Å under its outermost atoms, moved by their initial-state shifts to the mean of that element's atoms there.", "binding_energy_eV": {"Si 2p3/2": {"r²SCAN": 107.02, "HSE06": 107.04, "PBEsol": 106.8}, "O 1s": {"r²SCAN": 536.35, "HSE06": 536.3, "PBEsol": 536.35}}, "electronic_permittivity_in_the_slab's_middle_in_r²SCAN": 2.2, "change_of_the_vacuum_level_from_the_clean_face's_in_r²SCAN_eV": 0.17}, "lines": [{"line": "Si 2p3/2", "atom": "Si1", "which_is": "Si in C3H9Si, bonded to 3 C, and to N of the surface", "atoms_like_it_with_itself": 1, "bond_lengths_ang": {"C": [1.87, 1.87, 1.87], "surface N": [1.74]}, "height_over_the_clean_face's_outermost_heavy_atom_ang": 1.5, "binding_energy_eV": {"r²SCAN": 104.98, "HSE06": 105.0, "PBEsol": 104.94}, "shifts": [{"from": "the substrate's own line", "eV": {"r²SCAN": -2.04, "HSE06": -2.04, "PBEsol": -1.86}, "initial-state_part_in_r²SCAN_eV": -1.64, "final-state_part_in_r²SCAN_eV": -0.4}, {"from": "free SiMe3(NMe2)'s Si bonded to N and 3 C", "eV": {"r²SCAN": -0.88, "HSE06": -0.88, "PBEsol": -0.92}, "initial-state_part_in_r²SCAN_eV": -0.28, "final-state_part_in_r²SCAN_eV": -0.6}], "in_r²SCAN": {"bader_charge_without_and_with_the_hole_e": [2.88, 2.17], "species'_gain_of_bader_electrons_with_the_hole": 0.28, "correction_for_the_hole's_images_already_included_eV": 2.23}}, {"line": "C 1s", "atom": "C2", "which_is": "C in C3H9Si, bonded to 3 H and Si", "atoms_like_it_with_itself": 3, "bond_lengths_ang": {"H": [1.09, 1.09, 1.09], "Si": [1.87]}, "height_over_the_clean_face's_outermost_heavy_atom_ang": 1.7, "binding_energy_eV": {"r²SCAN": 288.59, "HSE06": 288.61, "PBEsol": 288.61}, "shifts": [{"from": "free SiMe3(NMe2)'s C bonded to 3 H and Si", "eV": {"r²SCAN": -1.08, "HSE06": -1.08, "PBEsol": -1.13}, "initial-state_part_in_r²SCAN_eV": -0.44, "final-state_part_in_r²SCAN_eV": -0.64}], "in_r²SCAN": {"bader_charge_without_and_with_the_hole_e": [-0.67, -1.38], "species'_gain_of_bader_electrons_with_the_hole": 0.08, "range_of_the_like_atoms'_initial-state_shifts_from_this_one_eV": [-0.08, 0.16], "correction_for_the_hole's_images_already_included_eV": 2.24}}, {"line": "N 1s", "atom": "N3", "which_is": "surface N bonded to H and Si, and to Si of the species", "atoms_like_it_with_itself": 1, "bond_lengths_ang": {"H": [1.02], "Si": [1.7], "species Si": [1.74]}, "height_over_the_clean_face's_outermost_heavy_atom_ang": 0.0, "binding_energy_eV": {"r²SCAN": 402.08, "HSE06": 402.1, "PBEsol": 402.14}, "in_r²SCAN": {"bader_charge_without_and_with_the_hole_e": [-2.0, -1.57], "correction_for_the_hole's_images_already_included_eV": 2.1}}], "agreement_of_the_functionals": {"shifts_whose_sign_they_agree_on": 3, "shifts_whose_sign_they_disagree_on": 0, "their_mean_span": "0.09 eV, or 7% of the shifts' mean size"}, "clean_face's_top_atoms'_binding_energies_in_r²SCAN_eV": ["N bonded to 2 H and Si, 0.0 Å deep: 403.10", "Si bonded to 3 O and N, 1.5 Å deep: 106.83", "Si bonded to 4 O, 2.4 Å deep: 107.11", "N bonded to 2 H and Si, 0.4 Å deep: 403.08", "Si bonded to 3 O and N, 1.9 Å deep: 106.82", "Si bonded to 4 O, 3.0 Å deep: 106.97"], "structure": {"about": "In Å, with z along the outward normal. The atoms with lines are numbered, and the rest of the species and the slab's nearest atoms follow.", "cell_ang": [[12.857, 0.0, 0.0], [-2.052, 12.692, 0.0], [0.0, 0.0, 23.0]], "atoms": ["Si1 0.00 0.00 0.00", "C2 -0.09 1.85 0.26", "N3 -0.85 -0.49 -1.44", "H 0.42 2.36 -0.56", "H -1.12 2.20 0.27", "H 0.39 2.16 1.20", "C -0.84 -0.88 1.43", "H -0.37 -0.62 2.38", "H -0.78 -1.96 1.31", "H -1.89 -0.60 1.49", "C 1.79 -0.50 -0.13", "H 1.89 -1.59 -0.20", "H 2.37 -0.16 0.73", "H 2.24 -0.09 -1.04", "H -1.83 -0.74 -1.30", "Si -0.60 0.14 -3.00", "H 3.46 -3.53 -0.72", "H 1.93 -3.95 -1.25", "H -0.68 -3.07 -1.72", "H 0.82 4.94 -1.06", "O 0.72 1.10 -2.95", "O -1.89 1.02 -3.43", "O -0.40 -1.02 -4.12", "N 2.91 -3.83 -1.51", "H 4.55 1.77 -1.05", "H -4.01 2.86 -0.71", "O 1.84 -2.18 -3.41", "O 3.18 1.23 -3.81", "N -4.18 -0.88 -1.85", "Si 3.14 -3.05 -3.01", "O 1.83 3.43 -3.50", "N 1.19 5.46 -1.84", "O 4.44 -2.09 -2.92", "H -0.84 -4.58 -1.06", "Si 1.71 1.88 -3.95", "H -4.36 0.11 -1.72"]}, "run_times": ["the ground state of a slab in VASP, in PBEsol and then r²SCAN and then HSE06, with its answer to a field (132 atoms): 1,131 s on 16 vCPUs (AMD EPYC).", "a core hole of a slab in VASP, in PBEsol and then r²SCAN and then HSE06, 3 runs (132 atoms): 566 to 747 s each on 16 vCPUs (AMD EPYC, Intel Xeon)."]}